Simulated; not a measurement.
{"formula": "C16H36Cu2F12N6O4P2", "space_group": "P-1", "property": "electric field gradients and quadrupole couplings", "method": {"name": "r²SCAN+rVV10", "program": "dft", "known_error": "In our tests on 74 crystals, none a known magnet or with a U, 83 quadrupole couplings lay typically 10% from the measured ones, but small ones can be far off, and in four salts with nearly degenerate d orbitals Fe's Mössbauer splittings were mostly 1.6 to 3 times too large."}, "notes": ["The gradients are for atoms at rest. Vzz is the tensor's principal value of largest size. A coupling is the size of eQVzz/h, for the isotope's tabulated quadrupole moment Q (Stone, IAEA, INDC(NDS)-0833, 2021). A site's number counts its element's sites in the structure's order.", "The gradients are those of the magnetic state, whose order, uneven filling of the orbitals or slight distortion can give a site a gradient or an asymmetry that the structure's symmetry forbids. Where it makes a site's atoms differ, the largest is given. An NQR line leaves out the hyperfine field of that order, which would split it.", "Our tests had no ²H, and no ¹⁴N in a molecule. Where water or a CH₃, NH₃ or NH₄ group turns, a measured coupling is an average, and can be far smaller.", "The remaining notes are on the crystal's structure and ground state.", "r²SCAN binds monovalent Cu in oxides too weakly against divalent Cu and the metal, by about 0.1 eV for each Cu atom in our test against measurement. So it makes Cu₂O unstable against CuO and Cu, though the real one is stable.", "Without a U, the gap in r²SCAN+rVV10 of a compound with moments on an open d shell can be several times too narrow.", "r²SCAN+rVV10 can choose the wrong magnetic order, or give one to a crystal that really has none."], "caution": "The crystal's structure or ground state is in some doubt; see the notes after the results.", "values": {"sites": {"N1": {"Vzz_1e21_V_per_m2": -6.6, "asymmetry": 0.28, "isotope": "14N", "quadrupole_coupling_size_MHz": 3.26, "highest_NQR_line_MHz": 2.67}, "N2": {"Vzz_1e21_V_per_m2": -6.63, "asymmetry": 0.28, "isotope": "14N", "quadrupole_coupling_size_MHz": 3.28, "highest_NQR_line_MHz": 2.69}, "N3": {"Vzz_1e21_V_per_m2": -6.5, "asymmetry": 0.26, "isotope": "14N", "quadrupole_coupling_size_MHz": 3.21, "highest_NQR_line_MHz": 2.62}, "H1": {"Vzz_1e21_V_per_m2": 2.69, "asymmetry": 0.05, "isotope": "2H", "quadrupole_coupling_size_MHz": 0.186, "highest_NQR_line_MHz": 0.142}, "H2": {"Vzz_1e21_V_per_m2": 2.67, "asymmetry": 0.05, "isotope": "2H", "quadrupole_coupling_size_MHz": 0.184, "highest_NQR_line_MHz": 0.141}, "H3": {"Vzz_1e21_V_per_m2": 2.74, "asymmetry": 0.06, "isotope": "2H", "quadrupole_coupling_size_MHz": 0.189, "highest_NQR_line_MHz": 0.145}, "H4": {"Vzz_1e21_V_per_m2": 2.71, "asymmetry": 0.07, "isotope": "2H", "quadrupole_coupling_size_MHz": 0.188, "highest_NQR_line_MHz": 0.144}, "H5": {"Vzz_1e21_V_per_m2": 2.74, "asymmetry": 0.07, "isotope": "2H", "quadrupole_coupling_size_MHz": 0.189, "highest_NQR_line_MHz": 0.145}, "H6": {"Vzz_1e21_V_per_m2": 2.78, "asymmetry": 0.03, "isotope": "2H", "quadrupole_coupling_size_MHz": 0.192, "highest_NQR_line_MHz": 0.146}, "H7": {"Vzz_1e21_V_per_m2": 3.33, "asymmetry": 0.11, "isotope": "2H", "quadrupole_coupling_size_MHz": 0.23, "highest_NQR_line_MHz": 0.179}, "H8": {"Vzz_1e21_V_per_m2": 3.27, "asymmetry": 0.13, "isotope": "2H", "quadrupole_coupling_size_MHz": 0.226, "highest_NQR_line_MHz": 0.177}, "H9": {"Vzz_1e21_V_per_m2": 2.66, "asymmetry": 0.05, "isotope": "2H", "quadrupole_coupling_size_MHz": 0.184, "highest_NQR_line_MHz": 0.14}, "H10": {"Vzz_1e21_V_per_m2": 3.3, "asymmetry": 0.1, "isotope": "2H", "quadrupole_coupling_size_MHz": 0.228, "highest_NQR_line_MHz": 0.177}, "H11": {"Vzz_1e21_V_per_m2": 2.85, "asymmetry": 0.02, "isotope": "2H", "quadrupole_coupling_size_MHz": 0.197, "highest_NQR_line_MHz": 0.148}, "H12": {"Vzz_1e21_V_per_m2": 2.7, "asymmetry": 0.05, "isotope": "2H", "quadrupole_coupling_size_MHz": 0.186, "highest_NQR_line_MHz": 0.142}, "H13": {"Vzz_1e21_V_per_m2": 2.71, "asymmetry": 0.06, "isotope": "2H", "quadrupole_coupling_size_MHz": 0.188, "highest_NQR_line_MHz": 0.144}, "H14": {"Vzz_1e21_V_per_m2": 2.83, "asymmetry": 0.03, "isotope": "2H", "quadrupole_coupling_size_MHz": 0.195, "highest_NQR_line_MHz": 0.148}, "H15": {"Vzz_1e21_V_per_m2": 2.71, "asymmetry": 0.07, "isotope": "2H", "quadrupole_coupling_size_MHz": 0.187, "highest_NQR_line_MHz": 0.144}, "H16": {"Vzz_1e21_V_per_m2": 2.67, "asymmetry": 0.06, "isotope": "2H", "quadrupole_coupling_size_MHz": 0.185, "highest_NQR_line_MHz": 0.141}, "H17": {"Vzz_1e21_V_per_m2": 2.67, "asymmetry": 0.05, "isotope": "2H", "quadrupole_coupling_size_MHz": 0.184, "highest_NQR_line_MHz": 0.141}, "H18": {"Vzz_1e21_V_per_m2": 2.69, "asymmetry": 0.08, "isotope": "2H", "quadrupole_coupling_size_MHz": 0.186, "highest_NQR_line_MHz": 0.143}, "Cu": {"Vzz_1e21_V_per_m2": -8.21, "asymmetry": 0.36, "Vzz_axis": "at 80° to its shortest bond (to O)", "isotope": "63Cu", "quadrupole_coupling_size_MHz": 43.7, "highest_NQR_line_MHz": 22.3}, "C1": {"Vzz_1e21_V_per_m2": 2.92, "asymmetry": 0.28}, "C2": {"Vzz_1e21_V_per_m2": 3.78, "asymmetry": 0.6}, "C3": {"Vzz_1e21_V_per_m2": 2.94, "asymmetry": 0.25}, "C4": {"Vzz_1e21_V_per_m2": 2.98, "asymmetry": 0.24}, "C5": {"Vzz_1e21_V_per_m2": 2.73, "asymmetry": 0.38}, "C6": {"Vzz_1e21_V_per_m2": 0.65, "asymmetry": 0.73}, "C7": {"Vzz_1e21_V_per_m2": 2.68, "asymmetry": 0.47}, "C8": {"Vzz_1e21_V_per_m2": 3.01, "asymmetry": 0.32}, "P": {"Vzz_1e21_V_per_m2": 0.22, "asymmetry": 0.48}, "O1": {"Vzz_1e21_V_per_m2": -14.5, "asymmetry": 0.14, "isotope": "17O", "quadrupole_coupling_size_MHz": 8.96, "highest_NQR_line_MHz": 2.68}, "O2": {"Vzz_1e21_V_per_m2": 11.0, "asymmetry": 0.47, "isotope": "17O", "quadrupole_coupling_size_MHz": 6.81, "highest_NQR_line_MHz": 1.96}, "F1": {"Vzz_1e21_V_per_m2": 18.9, "asymmetry": 0.06}, "F2": {"Vzz_1e21_V_per_m2": 19.1, "asymmetry": 0.02}, "F3": {"Vzz_1e21_V_per_m2": 19.2, "asymmetry": 0.01}, "F4": {"Vzz_1e21_V_per_m2": 19.0, "asymmetry": 0.07}, "F5": {"Vzz_1e21_V_per_m2": 18.8, "asymmetry": 0.07}, "F6": {"Vzz_1e21_V_per_m2": 18.7, "asymmetry": 0.03}}}, "structure": {"cell": {"a": 8.963, "b": 9.118, "c": 9.236, "alpha": 85.76, "beta": 63.74, "gamma": 86.43}, "sites": [["N", "2i", 0.1169, 0.1748, 0.1451], ["N", "2i", 0.1772, 0.6668, 0.7366], ["N", "2i", 0.23, 0.2998, 0.8372], ["H", "2i", 0.0092, 0.0238, 0.3498], ["H", "2i", 0.0804, 0.7189, 0.5692], ["H", "2i", 0.0884, 0.9587, 0.7798], ["H", "2i", 0.1423, 0.4716, 0.6499], ["H", "2i", 0.1578, 0.0215, 0.9731], ["H", "2i", 0.1797, 0.5072, 0.3165], ["H", "2i", 0.1837, 0.2194, 0.195], ["H", "2i", 0.1844, 0.2485, 0.7712], ["H", "2i", 0.2579, 0.8197, 0.5322], ["H", "2i", 0.2682, 0.7088, 0.7575], ["H", "2i", 0.2903, 0.6734, 0.2665], ["H", "2i", 0.307, 0.0073, 0.0492], ["H", "2i", 0.3341, 0.5522, 0.5329], ["H", "2i", 0.3569, 0.5257, 0.132], ["H", "2i", 0.363, 0.486, 0.8156], ["H", "2i", 0.4105, 0.2544, 0.9207], ["H", "2i", 0.4253, 0.1358, 0.771], ["H", "2i", 0.4435, 0.3796, 0.644], ["Cu", "2i", 0.0248, 0.3355, 0.0461], ["C", "2i", 0.0276, 0.8976, 0.7247], ["C", "2i", 0.1423, 0.6513, 0.1406], ["C", "2i", 0.1422, 0.7759, 0.6266], ["C", "2i", 0.2319, 0.0853, 0.0113], ["C", "2i", 0.2435, 0.5266, 0.6572], ["C", "2i", 0.2497, 0.5867, 0.2185], ["C", "2i", 0.3287, 0.4247, 0.7384], ["C", "2i", 0.3388, 0.1923, 0.8778], ["P", "2i", 0.3869, 0.1806, 0.3557], ["O", "2i", 0.093, 0.7811, 0.1536], ["O", "2i", 0.1048, 0.5605, 0.0602], ["F", "2i", 0.1977, 0.2486, 0.4217], ["F", "2i", 0.3273, 0.0288, 0.3228], ["F", "2i", 0.3503, 0.121, 0.5359], ["F", "2i", 0.4234, 0.8835, 0.713], ["F", "2i", 0.4236, 0.2436, 0.1739], ["F", "2i", 0.4468, 0.3348, 0.3862]], "relaxed_in": "r²SCAN+rVV10", "starting_structure": "a measured one from the Crystallography Open Database"}, "ground_state": {"method": "r²SCAN+rVV10", "program": "dft", "energy_above_hull_meV_per_atom": 154, "magnetic_order": "antiferromagnetic", "kind_of_order_is_decided_in_this_method": false}, "notes_on_the_results": {"notes": ["By Löwdin's projections, Cu's d orbitals hold 9.38 electrons, and dxy + dx²−y² − (dxz + dyz)/2 − dz² is −0.54, with z along the axis of Vzz. These counts move charge from anions to cations, so they compare only between sites with like neighbours, and to about 0.03 electron. A positive imbalance makes Vzz more positive, but uneven p orbitals, which aren't counted, often outweigh it.", "The remaining notes are on the crystal's structure and ground state.", "Its volume ends 9% smaller than in the measured structure from which it began. The calculation leaves out thermal and zero-point expansion.", "The crystal's relaxation began in space group C2 with 78 atoms in the primitive cell, and didn't keep that symmetry.", "The magnetic order is undecided, since the lowest states are too close to rank with confidence.", "The gap depends on the order: in r²SCAN+rVV10 and on the same k-points, another state, with a net moment of 1.0 μB per formula unit, has a gap that is 0.08 eV narrower."]}, "run_times": {"this_property": ["r²SCAN+rVV10 single point with electric field gradients (156 atoms, 32 k-points, spin-polarised): 18 min on 16 vCPUs (Intel Xeon).", "r²SCAN+rVV10 single point (156 atoms, 32 k-points, spin-polarised): 9.4 min on 16 vCPUs (AMD EPYC).", "Together these used 7.2 vCPU-hours."]}}